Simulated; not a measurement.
{"formula": "Ca3Mn2Si3O12", "space_group": "I4_1/a", "property": "electric field gradients and quadrupole couplings", "method": {"name": "r²SCAN+U (U = 1.7 eV on Mn)", "program": "dft", "known_error": "In our tests on 74 crystals, none a known magnet or with a U, 83 quadrupole couplings lay typically 10% from the measured ones, but small ones can be far off, and in four salts with nearly degenerate d orbitals Fe's Mössbauer splittings were mostly 1.6 to 3 times too large."}, "notes": ["The gradients are for atoms at rest. Vzz is the tensor's principal value of largest size. A coupling is the size of eQVzz/h, for the isotope's tabulated quadrupole moment Q (Stone, IAEA, INDC(NDS)-0833, 2021). A site's number counts its element's sites in the structure's order.", "The gradients are those of the magnetic state, whose order, uneven filling of the orbitals or slight distortion can give a site a gradient or an asymmetry that the structure's symmetry forbids. Where it makes a site's atoms differ, the largest is given. An NQR line leaves out the hyperfine field of that order, which would split it.", "The remaining notes are on the crystal's structure and ground state.", "In our tests on oxides, the gap in r²SCAN with a U missed measured ones by 0.5 eV on average, and was about as often too wide as too narrow.", "r²SCAN+U can choose the wrong magnetic order, or give one to a crystal that really has none.", "With a U, an order of the d orbitals can distort a crystal far more than it really does."], "caution": "Some of these results are doubtful; see the notes after them.", "structure": {"origin_choice": 2, "cell": {"a": 12.058, "c": 12.099}, "sites": [["Ca", "8e", 0, 0.25, 0.3726], ["Ca", "16f", 0.1251, 0.0025, 0.7502], ["Mn", "8c", 0, 0, 0], ["Mn", "8d", 0, 0, 0.5], ["Si", "4a", 0, 0.25, 0.125], ["Si", "4b", 0, 0.25, 0.625], ["Si", "16f", 0.1251, 0.4959, 0.7588], ["O", "16f", 0.0377, 0.4478, 0.8534], ["O", "16f", 0.0411, 0.0469, 0.3337], ["O", "16f", 0.0447, 0.1528, 0.0407], ["O", "16f", 0.0501, 0.3434, 0.5386], ["O", "16f", 0.1472, 0.0424, 0.5418], ["O", "16f", 0.1658, 0.4638, 0.0583]], "relaxed_in": "r²SCAN+U (U = 1.7 eV on Mn)", "starting_structure": "a calculated one from the Materials Project"}, "values": {"sites": {"Ca1": {"Vzz_1e21_V_per_m2": -3.05, "asymmetry": 0.84, "isotope": "43Ca", "quadrupole_coupling_size_MHz": 3.01, "highest_NQR_line_MHz": 0.596}, "Ca2": {"Vzz_1e21_V_per_m2": -3.61, "asymmetry": 0.28, "isotope": "43Ca", "quadrupole_coupling_size_MHz": 3.56, "highest_NQR_line_MHz": 0.757}, "Mn1": {"Vzz_1e21_V_per_m2": -6.97, "asymmetry": 0.47, "Vzz_axis": "towards a neighbouring O", "isotope": "55Mn", "quadrupole_coupling_size_MHz": 55.6, "highest_NQR_line_MHz": 16.0}, "Mn2": {"Vzz_1e21_V_per_m2": 6.31, "asymmetry": 0.73, "Vzz_axis": "at 12° to its shortest bond (to O)", "isotope": "55Mn", "quadrupole_coupling_size_MHz": 50.4, "highest_NQR_line_MHz": 13.9}, "Si1": {"Vzz_1e21_V_per_m2": -1.21, "asymmetry": 0.0}, "Si2": {"Vzz_1e21_V_per_m2": -1.72, "asymmetry": 0.0}, "Si3": {"Vzz_1e21_V_per_m2": -2.37, "asymmetry": 0.23}, "O1": {"Vzz_1e21_V_per_m2": 7.41, "asymmetry": 0.63, "isotope": "17O", "quadrupole_coupling_size_MHz": 4.59, "highest_NQR_line_MHz": 1.29}, "O2": {"Vzz_1e21_V_per_m2": 6.2, "asymmetry": 0.46, "isotope": "17O", "quadrupole_coupling_size_MHz": 3.84, "highest_NQR_line_MHz": 1.11}, "O3": {"Vzz_1e21_V_per_m2": 7.21, "asymmetry": 0.54, "isotope": "17O", "quadrupole_coupling_size_MHz": 4.46, "highest_NQR_line_MHz": 1.27}, "O4": {"Vzz_1e21_V_per_m2": 6.9, "asymmetry": 0.55, "isotope": "17O", "quadrupole_coupling_size_MHz": 4.27, "highest_NQR_line_MHz": 1.22}, "O5": {"Vzz_1e21_V_per_m2": 7.93, "asymmetry": 0.61, "isotope": "17O", "quadrupole_coupling_size_MHz": 4.91, "highest_NQR_line_MHz": 1.39}, "O6": {"Vzz_1e21_V_per_m2": 5.66, "asymmetry": 0.48, "isotope": "17O", "quadrupole_coupling_size_MHz": 3.51, "highest_NQR_line_MHz": 1.01}}}, "ground_state": {"method": "r²SCAN+U", "program": "dft", "energy_above_hull_meV_per_atom": 5, "magnetic_order": "antiferromagnetic"}, "notes_on_the_results": {"notes": ["By Löwdin's projections, Mn1's d orbitals hold 4.97 electrons, and dxy + dx²−y² − (dxz + dyz)/2 − dz² is −0.45, with z along the axis of Vzz; Mn2's d orbitals hold 4.97 electrons, and dxy + dx²−y² − (dxz + dyz)/2 − dz² is +0.40, with z along the axis of Vzz. These counts move charge from anions to cations, so they compare only between sites with like neighbours, and to about 0.03 electron. A positive imbalance makes Vzz more positive, but uneven p orbitals, which aren't counted, often outweigh it.", "Where the asymmetry is near 1, Vzz's sign and axis say little.", "The remaining notes are on the crystal's structure and ground state.", "The crystal's relaxation began in space group Ia-3d with 80 atoms in the primitive cell, and didn't keep that symmetry.", "The electrons with a U may settle in several states, and this is the lowest that a search found in this cell."]}, "run_times": {"this_property": ["r²SCAN+U single point with electric field gradients (80 atoms, 45 k-points, spin-polarised): 2.4 min on 16 vCPUs (AMD EPYC).", "r²SCAN+U single point (80 atoms, 45 k-points, spin-polarised): 2.9 min on 16 vCPUs (AMD EPYC).", "Together these used 83 vCPU-minutes."]}}